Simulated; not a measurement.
{"formula": "Mg3Hg", "space_group": "P6_3/mmc", "property": "electric field gradients and quadrupole couplings", "method": {"name": "r²SCAN", "program": "dft", "known_error": "These runs use's own PAW data, which differ from the ground state's."}, "notes": ["The gradients are for atoms at rest. Vzz is the tensor's principal value of largest size. A coupling is the size of eQVzz/h, for the isotope's tabulated quadrupole moment Q (Stone, IAEA, INDC(NDS)-0833, 2021). A site's number counts its element's sites in the structure's order.", "Spin–orbit coupling is left out, which can move the gradients at and beside Hg. In our tests it moved some heavy elements' by next to nothing, and Bi's in Bi₂Se₃ by over half.", "We haven't compared a gradient at Hg with measurement, so the known error doesn't cover it."], "caution": "Some of these results are doubtful; see the notes after them.", "values": {"sites": {"Mg1": {"Vzz_1e21_V_per_m2": 2.51, "asymmetry": 0.0, "isotope": "25Mg", "quadrupole_coupling_size_MHz": 12.1, "highest_NQR_line_MHz": 3.62}, "Mg2": {"Vzz_1e21_V_per_m2": -0.87, "asymmetry": 0.0, "isotope": "25Mg", "quadrupole_coupling_size_MHz": 4.21, "highest_NQR_line_MHz": 1.26}, "Hg": {"Vzz_1e21_V_per_m2": 0.14, "asymmetry": 0.0, "Vzz_axis": "along c (towards a neighbouring Mg)", "isotope": "201Hg", "quadrupole_coupling_size_MHz": 1.34, "highest_NQR_line_MHz": 0.668}}}, "structure": {"cell": {"a": 4.82, "c": 8.598}, "sites": [["Mg", "2b", 0, 0, 0.25], ["Mg", "4f", "1/3", "2/3", 0.5781], ["Hg", "2c", "1/3", "2/3", 0.25]], "relaxed_in": "r²SCAN", "starting_structure": "a calculated one from the Materials Project"}, "ground_state": {"method": "r²SCAN", "program": "dft", "energy_above_hull_meV_per_atom": 28, "magnetic_order": "none"}, "notes_on_the_results": {"notes": ["At Hg, a coarser mesh of k-points changes the gradient by 10%.", "At Mg1 and Mg2, a coarser mesh of k-points may change the gradient by up to a quarter, or by 0.04 × 10²¹ V/m² where it is small.", "The remaining notes are on the crystal's structure and ground state.", "Another structure of this formula, one from the Materials Project in space group P6_3/mmc too but with its atoms arranged differently, lies 14 meV per atom below the crystal."]}, "run_times": {"this_property": ["r²SCAN single point with electric field gradients (8 atoms, 2,890 k-points): 78 s on 4 vCPUs (Intel Xeon).", "r²SCAN single point with electric field gradients on a coarser k-mesh as a check (8 atoms, 1,352 k-points): 39 s on 4 vCPUs (Intel Xeon).", "Together these used 7.8 vCPU-minutes."]}}